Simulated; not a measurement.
{"formula": "Y4N2Te2Se", "space_group": "C2/m", "property": "Seebeck coefficient against doping and temperature", "of": {"carriers": "electrons"}, "method": {"name": "Boltzmann equation at a constant relaxation time, on r²SCAN's bands with spin–orbit coupling", "program": "Our DFT code and BoltzTraP2 26.3.1", "known_error": "In our tests on 18 doped crystals with gaps under 1 eV in r²SCAN, it missed 76 measured coefficients by 24 μV/K in the median, and nine in ten by under 100."}, "notes": ["BoltzTraP2 interpolated the bands from 372 k-points that symmetry leaves distinct, and misses further points near the edges by about 1 meV.", "Each mass is that of one parabolic band with as many electrons and the same conductivity or Seebeck coefficient. Those are of the electrons alone, and count the undoped crystal's own among them.", "While one sign of carrier conducts, the coefficient depends on how the relaxation time changes with energy, and not on its length. The second set of values has scattering in proportion to the density of states, which in doped crystals missed measurements by more, nearly always falling short, and sometimes had the wrong sign.", "The highest power factor is sought among the dopings of 10¹⁷ to 10²¹ per cm³ that give the coefficient the carriers' own sign, and leave the Fermi level within 0.5 eV of the gap.", "Doping only moves the Fermi level in the static crystal's bands, which is crude at 10²¹ per cm³. Phonon drag and polarons are left out, and whether the crystal can be so doped or so heated isn't calculated."], "caution": "Some of these results are doubtful; see the notes after them.", "structure": {"cell": {"a": 15.64, "b": 4.013, "c": 7.263, "beta": 106.5}, "sites": [["Y", "4i", 0.2104, 0, 0.1482], ["Y", "4i", 0.446, 0, 0.2262], ["N", "4i", 0.3233, 0, 0.0119], ["Te", "4i", 0.1344, 0, 0.5374], ["Se", "2a", 0, 0, 0]], "relaxed_in": "r²SCAN", "starting_structure": "a calculated one from the Alexandria database"}, "values": {"net_doping_per_cm3": [1e+18, 1e+19, 1e+20, 1e+21], "seebeck_coefficient_microvolt_per_K": {"300 K": [-515, -322, -163, -29], "600 K": [-600, -428, -238, -55], "900 K": [-11, -402, -271, -75]}, "seebeck_coefficient_with_scattering_by_density_of_states_microvolt_per_K": {"300 K": [-418, -226, -77, -49], "600 K": [-519, -356, -184, -75], "900 K": [61, -354, -248, -94]}, "seebeck_coefficient_by_axis_microvolt_per_K": {"best conducting": {"300 K": [-526, -333, -172, -30], "600 K": [-611, -437, -246, -57], "900 K": [-58, -416, -276, -76]}, "second": {"300 K": [-465, -270, -101, 10], "600 K": [-518, -353, -160, -8], "900 K": [234, -277, -196, -35]}, "third": {"300 K": [-476, -282, -114, 23], "600 K": [-492, -367, -177, 10], "900 K": [354, -197, -212, -9]}}, "conductivity_over_relaxation_time_1e18_per_ohm_m_s": {"300 K": [0.048, 0.47, 4.3, 32], "600 K": [0.041, 0.4, 3.8, 30], "900 K": [0.18, 0.39, 3.5, 29]}, "conductivity_over_relaxation_time_by_axis_1e18_per_ohm_m_s": {"best conducting": {"300 K": [0.12, 1.2, 11, 92], "600 K": [0.11, 1.1, 10, 87], "900 K": [0.45, 1.1, 9.7, 83]}, "second": {"300 K": [0.021, 0.2, 1.4, 2.2], "600 K": [0.011, 0.1, 0.83, 2.2], "900 K": [0.048, 0.074, 0.57, 2.1]}, "third": {"300 K": [0.0059, 0.057, 0.42, 0.86], "600 K": [0.0034, 0.032, 0.27, 0.85], "900 K": [0.026, 0.027, 0.19, 0.8]}}, "undoped_seebeck_coefficient_microvolt_per_K": {"600 K": 175, "900 K": 114}, "undoped_seebeck_coefficient_with_scattering_by_density_of_states_microvolt_per_K": {"600 K": 275, "900 K": 167}, "undoped_seebeck_coefficient_by_axis_microvolt_per_K": {"best conducting": {"600 K": 134, "900 K": 69}, "second": {"600 K": 342, "900 K": 329}, "third": {"600 K": 457, "900 K": 414}}, "undoped_conductivity_over_relaxation_time_1e18_per_ohm_m_s": {"600 K": 0.011, "900 K": 0.18}, "undoped_conductivity_over_relaxation_time_by_axis_1e18_per_ohm_m_s": {"best conducting": {"600 K": 0.026, "900 K": 0.45}, "second": {"600 K": 0.0034, "900 K": 0.054}, "third": {"600 K": 0.0018, "900 K": 0.03}}, "undoped_carriers_of_each_sign_per_cm3": {"600 K": 9.9e+16, "900 K": 2e+18}, "fermi_level_above_the_conduction_band_bottom_eV": {"300 K": [-0.08, -0.02, 0.06, 0.23], "600 K": [-0.24, -0.12, 0.01, 0.23], "900 K": [-0.34, -0.23, -0.05, 0.23]}, "conductivity_mass_in_electron_masses": {"300 K": [0.59, 0.6, 0.65, 0.89], "600 K": [0.71, 0.71, 0.74, 0.93], "900 K": [0.79, 0.79, 0.81, 0.99]}, "seebeck_mass_in_electron_masses": {"300 K": [1.2, 1.2, 1.5, 0.96], "600 K": [1.4, 1.4, 1.4, 0.93], "900 K": [1.3, 1.3, 1.3, 0.86]}, "highest_power_factor_over_relaxation_time_1e10_W_per_m_K2_s": {"300 K": 13, "600 K": 25, "900 K": 32}, "doping_at_that_power_factor_per_cm3": {"300 K": 2e+20, "600 K": 2e+20, "900 K": 3e+20}, "seebeck_coefficient_at_that_power_factor_microvolt_per_K": {"300 K": -119, "600 K": -169, "900 K": -181}, "gap_of_these_bands_eV": 0.7}, "ground_state": {"method": "r²SCAN", "program": "our DFT code", "energy_above_hull_meV_per_atom": 48, "magnetic_order": "none"}, "repeats": [{"of": "Boltzmann transport at a constant relaxation time", "report": ["It rests on VASP's bands in r²SCAN, with spin–orbit coupling. Only the bands were repeated. Any amount by which they were moved apart is set by the first code's gaps, and is unchecked. The interpolation, the sums and what is assumed of the scattering are the same for both codes.", "The bands then have a gap of 0.70 eV.", "At the same dopings, the Seebeck coefficients in μV/K are −516, −323, −163 and −29 at 300 K; −601, −428, −238 and −55 at 600 K; −12, −404, −271 and −75 at 900 K.", "Undoped, the coefficient is 177 at 600 K; 116 at 900 K.", "The doped conductivities over the relaxation time, in 10¹⁸/(Ω m s), are 0.048, 0.47, 4.3 and 32 at 300 K; 0.041, 0.4, 3.8 and 30 at 600 K; 0.17, 0.39, 3.5 and 29 at 900 K."], "run_times": {"this_calculation": ["BoltzTraP2, band interpolation and Boltzmann transport (9 atoms, 5 bands, 372 irreducible k-points): 6 s on 4 vCPUs (AMD EPYC).", "BoltzTraP2, band interpolation and search for valleys (9 atoms, 5 bands, 372 irreducible k-points): 5 s on 4 vCPUs (AMD EPYC)."]}}], "notes_on_the_results": {"notes": ["The undoped crystal's own electrons and holes change the coefficient by 10 μV/K or more up to 10¹⁸ per cm³ at 600 K and up to 10¹⁹ at 900 K, and the second set's often at heavier doping and lower temperature too. Those values hang on the gap, and on giving electrons and holes the same relaxation time. r²SCAN usually makes a gap too narrow. HSE06 gives these bands a gap of 1.05 eV.", "The bands have a gap of 0.70 eV, against a gap of 0.73 eV without spin–orbit coupling.", "Within 0.3 eV of their bottom, the conduction bands have minima at the zone-boundary point k = (1, 0, −0.5) (one valley). Here k is in the reciprocal axes of the conventional cell. Valleys with a barrier of under 15 meV between them count as one.", "The undoped values hang on the gap, and the coefficient above all on the assumption that electrons and holes have the same relaxation time. At 600 K they hold only for a perfect crystal, since a real one's defects can outnumber so few carriers. At 300 K the gap is too wide for the sums to give them.", "The values without an axis are for grains of all orientations side by side. In so low a symmetry the axes are the conductivity's principal ones, which are found anew at each doping and temperature. It can conduct under 5% as well along the second and along the third as it does at best, so the coefficient there is of little use, and a few carriers of the other sign can set it.", "The remaining notes are on the crystal's structure and ground state.", "Without spin–orbit coupling, a narrow gap in r²SCAN of a compound of Sb, Te, Hg or Tl can be too wide as well as too narrow."]}, "run_times": {"this_property": ["Our DFT code, r²SCAN+SOC single point with band energies, 3 runs (9 atoms, 96 k-points): from 32 s (bands at 58 k-points) to 85 s (bands at 236 k-points) on 16 vCPUs (Intel Xeon), summing to 2.8 min.", "BoltzTraP2, band interpolation and Boltzmann transport (9 atoms, 5 bands, 372 irreducible k-points): 5 s on 4 vCPUs (AMD EPYC).", "BoltzTraP2, band interpolation and search for valleys (9 atoms, 5 bands, 372 irreducible k-points): 5 s on 4 vCPUs (AMD EPYC).", "Together these used 45 vCPU-minutes."]}}